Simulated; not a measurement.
{"formula": "RbK2ZnCl5", "space_group": "I4/mcm", "property": "refractive index and optical absorption", "method": {"name": "r²SCAN+rVV10 by independent particles, moved to HSE06's gap, without excitons, local fields, phonons or spin–orbit coupling", "program": "dft", "known_error": "In our tests on 54 crystals with direct gaps over 1.2 eV, it missed the refractive index measured below the gap by 3% on average, while Abbe numbers were about a quarter too high, and absorption near the edge was often only half the measured."}, "notes": ["The onsets rest on HSE06's gap, which is too narrow in such halides, and leave out excitons, which lower a real edge and so take back part of that error. In our tests on five, that gap lay from 1.5 eV under the measured edge of absorption to 0.3 above it.", "The remaining notes are on the crystal's structure and ground state.", "The gap of a halide in r²SCAN+rVV10 is typically 25 to 35% too narrow, by our tests."], "structure": {"cell": {"a": 8.402, "c": 13.883}, "sites": [["Rb", "4a", 0, 0, 0.25], ["K", "8h", 0.16, 0.66, 0], ["Zn", "4b", 0, 0.5, 0.25], ["Cl", "4c", 0, 0, 0], ["Cl", "16l", 0.1481, 0.6481, 0.3513]], "relaxed_in": "r²SCAN+rVV10", "starting_structure": "a calculated one from the Alexandria database"}, "values": {"refractive_index_at_long_wavelengths": 1.64, "electronic_permittivity": 2.69, "refractive_index_at_589_nm": 1.66, "refractive_index_at_589_nm_by_polarisation": {"across c": 1.65, "along c": 1.67}, "birefringence_at_long_wavelengths": 0.01, "birefringence_at_589_nm": 0.011, "abbe_number": 49, "onset_of_direct_absorption_at_1_per_μm_eV": 5.88, "onset_above_band_gap_eV": 0.17, "onset_of_direct_absorption_at_10_per_μm_eV": 6.84, "direct_absorption_at_589_nm_per_μm": 0, "efficiency_of_an_ideal_solar_cell_0.5_μm_thick_by_direct_absorption_percent": 0.0}, "ground_state": {"method": "r²SCAN+rVV10", "program": "dft", "energy_above_hull_meV_per_atom": 0, "magnetic_order": "none"}, "notes_on_the_results": {"notes": ["Every transition is moved up by 0.82 eV, which makes the least direct gap 5.85 eV, as in HSE06. The band gap in HSE06 is 5.71 eV, and without phonons nothing is absorbed between the two.", "The transition across r²SCAN+rVV10's least direct gap, at Γ, is allowed: its Kane energy 2|p|²/m is 2.94 eV, as a mean over polarisations (3.0 across c and 2.9 along c). That is summed over the 3 transitions within about 0.03 eV of the lowest.", "Up to 13 eV, the mean ε₂, smoothed by 0.1 eV, has peaks of 0.86 at 7.0 eV, 2.2 at 8.2 eV, 5.1 at 9.4 eV and 4.1 at 10.5 eV."]}, "run_times": {"this_property": ["HSE06 single point with band energies (18 atoms, 16 k-points, bands at 2 k-points): 36 s on 16 vCPUs (Intel Xeon).", "r²SCAN+rVV10 single point with independent-particle optics (18 atoms, 32 k-points, 162 bands, k·p interpolation between the k-points): 1.7 min on 4 vCPUs (Intel Xeon).", "r²SCAN+rVV10 single point with independent-particle optics (18 atoms, 32 k-points, 1 k-point for the optics, 49 empty bands): 56 s on 4 vCPUs (Intel Xeon).", "Together these used 20 vCPU-minutes."]}}